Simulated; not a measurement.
{"formula": "NiSi4P4", "space_group": "P1", "property": "electronic permittivity and Born charges", "method": {"name": "HSE06 perturbation theory, with the ions held, on the structure from r²SCAN", "program": "dft", "known_error": "In our tests of HSE06 on 19 crystals without moments, the electronic permittivity was typically 2% from the measured one, and at worst 35% too low."}, "notes": ["HSE06, or a U, can also open a gap in a crystal that is really a metal, and an insulator's response then doesn't apply to it.", "The structure's stability wasn't tested in HSE06."], "caution": "Some of these results are doubtful; see the notes after them.", "structure": {"cell": {"a": 5.023, "b": 5.849, "c": 6.018, "alpha": 88.3, "beta": 72.04, "gamma": 65.53}, "sites": [["Ni", "1a", 0, 0, 0], ["Si", "1a", 0.2894, 0.3601, 0.3793], ["Si", "1a", 0.4159, 0.6386, 0.831], ["Si", "1a", 0.7201, 0.7757, 0.1909], ["Si", "1a", 0.9055, 1.0024, 0.6559], ["P", "1a", 0.2012, 0.0323, 0.2842], ["P", "1a", 0.41, 0.2869, 0.7075], ["P", "1a", 0.6647, 0.4176, 0.087], ["P", "1a", 0.8161, 0.6823, 0.5378]], "relaxed_in": "r²SCAN", "starting_structure": "a calculated one from the Alexandria database"}, "values": {"electronic_permittivity": null, "refractive_index": null, "principal_refractive_indices": null, "birefringence": null, "reflectance_below_the_gap": null, "electronic_polarisability_Å3_per_formula_unit": null, "electronic_permittivity_tensor": null, "born_charges_e": null}, "ground_state": {"method": "r²SCAN", "program": "dft", "energy_above_hull_meV_per_atom": 83, "magnetic_order": "none"}, "notes_on_the_results": {"notes": ["The numbers that follow are only as calculated, and are too unsure to count as results. The response to a field didn't converge with the k-points of our usual mesh, and no finer one was run.", "Electronic permittivity ε∞, with the ions held: principal values of 13.66, 14.79 and 15.86, with a mean of 14.77. Well below the gap and above the vibrations, the mean gives a refractive index of 3.843, and the birefringence is 0.287.", "Born charges in e, as means over directions, with their range over an element's sites: Ni −1.91, Si +1.10 to +2.19, P −1.98 to −0.82.", "The crystal has no gap in r²SCAN, and a separate run found one of 0.14 eV in HSE06.", "Where the gap without exact exchange is narrow or closed, as it is here, HSE06's electronic permittivity can be far off.", "The remaining notes are on the crystal's structure and ground state.", "The crystal's relaxation moved far from the starting structure.", "The ground state's bands, in r²SCAN, touch or overlap only slightly, and that functional can close a real gap."]}, "run_times": {"this_property": ["HSE06 single point (9 atoms, 60 k-points): 22 s on 16 vCPUs (Intel Xeon).", "HSE06 DFPT permittivity and Born charges with their ground state (9 atoms, 60 k-points): 20 min on 16 vCPUs (Intel Xeon).", "Together these used 5.4 vCPU-hours."]}}